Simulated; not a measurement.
{"property": "XPS core-level shifts at a defect", "host": "wurtzite AlN", "formula": "AlN", "space_group": "P6_3mc", "defect": "Ge on a site of Al next to Si on a site of Al", "symbol": "Ge_Al–Si_Al(0)", "charge": 0, "series": ["Core-level shifts of Ge in wurtzite AlN", "Core-level shifts of Si in wurtzite AlN", "Core-level shifts of the host's atoms around a guest on a site of Al next to Si on a site of Al in wurtzite AlN"], "method": "Every value is calculated by DFT, and not measured, in the plane-wave PAW program VASP 6.6.1. The cell has 160 sites, on a lattice from r²SCAN in our DFT code, with one mean-value k-point, a cutoff of 410 eV, a finer grid for the density than usual and the PAW files Al_GW, Ge_d_GW, N and Si_GW. The start is the lowest state of this charge in an earlier search of many sites, shapes and spins, in r²SCAN and HSE06. Its relaxation is in the meta-GGA r²SCAN, as a closed shell. That state's bonds, charges and core levels are used to choose at most three atoms, within 5.5 Å of the defect. On that structure, r²SCAN, the screened hybrid HSE06 and the GGA PBEsol give each one's binding energy as the difference of two total energies (ΔSCF), without and with a whole core hole. Its electron leaves the cell, the valence electrons relax, and the atoms and the other core electrons are held. The hole has no spin, and there is no spin–orbit coupling. Such an energy holds a constant of the PAW file, so only its shift is given, from a reference in the same supercell. Our own code aligns each cell with the perfect one by its far atoms' core levels, and takes out the potential of a charged defect's images, as Kumagai and Oba's point charges (Phys. Rev. B 89, 195205) in the crystal's calculated static permittivity. Bader charges are from critic2, with the smooth valence density summed in the whole density's basins, so they can differ from all-electron ones. The warm-ups start from neutral atoms' density, which in a charged cell draws a harmless warning from VASP's mixer (BRMIX).", "definitions": "A positive shift is to a higher binding energy. It's that between two peaks of one sample, with one Fermi level, in the limit of few defects. A defect that moves the Fermi level also moves all the peaks together, which isn't counted. A charged defect's own potential is counted, with no screening by free carriers or by a nearby defect of the other sign. The initial-state part is from the Kohn–Sham core level in the ground state, and the screening part is the rest, which is negative where the electrons screen the hole better than at the reference. The final state is the one that an SCF with a closed shell reached, and there are no satellites, widths or intensities. Few atoms lie beside a dilute defect, so a shift doesn't show that its peak could be seen. A small v is a vacancy.", "lab_check": "This method missed its lab check, whose mark was a mean miss of 25%. On 36 shifts of a host's atom with one or two known bonds changed, r²SCAN's mean miss was 0.63 eV, or 56% of the measured shifts' mean size (59% in HSE06 and 52% in PBEsol). Of the 34 that were measured at 0.3 eV or more, it gave 33 the right sign and 1 almost no shift, but it gave the smaller shift of Si–H in silicon the wrong sign. All are lines of O, C, Si, Ge or As, so no metal's line was checked, and none was measured at a lone defect in a bulk crystal. They are of the same bond at a surface, at an interface or in a film, where its strain, screening and charge differ. Our shift was too large in 13 of the 14 where our defect was charged (mostly O–H), and too small in 15 of the 22 where it was neutral. On 6 shifts between two forms of a guest, mostly in heavily doped or implanted samples, r²SCAN's mean miss was 2.55 eV (89%), with every sign right. Most of that miss is from two shifts in SiO₂ between forms of opposite charge, which it made about 2.5 times too large.", "known_error": "In our tests in r²SCAN, a cell about twice as large moved 35 shifts at 16 charged defects by a mean 0.02 eV (1.5% of their mean size) and at most 0.08, and 12 shifts at 6 neutral ones by a mean 0.04 eV (6%) and at most 0.15, at a deep defect in silicon. A cutoff of 600 eV with harder PAW files for the light elements moved 20 shifts by a mean 0.01 eV (0.7%). Like atoms' core levels in the perfect cells differ by up to 0.04 eV, and mostly by under 0.01, so a shift of under 0.1 eV means little. Searching 61 defects again, with three times the random moves, found a lower state at 7 of their 183 stable charges (4%).", "notes": ["In our tests on a few gas molecules, the frozen core of this PAW file for Si made Si 2p shifts about 10% larger than all-electron ΔSCF's in PySCF with bonds to F or Cl, and about 20% with bonds to O."], "lines": [{"line": "Ge 2p", "atom": "Ge1", "which": "the defect's own Ge", "neighbours_in_r²SCAN": "3 N at 2.00 to 2.02 Å", "Bader_charge_in_r²SCAN_e": 1.0, "against": "the line of Ge_Al(+1) in the same crystal", "shift_eV": {"r²SCAN": -2.23, "HSE06": -2.21, "PBEsol": -2.1}, "agreement_between_methods": "The three methods agree on the sign. They span 0.13 eV, or 6% of their mean size.", "parts_in_r²SCAN_eV": {"initial_state": -2.03, "screening": -0.2}, "alignment_and_images_included_in_r²SCAN_eV": -0.38, "reference_sites_in_r²SCAN": [{"neighbours": "4 N at 1.87 to 1.88 Å", "Bader_charge_e": 2.03}]}, {"line": "Si 2p", "atom": "Si2", "which": "the defect's own Si", "neighbours_in_r²SCAN": "4 N at 1.70 to 1.80 Å", "Bader_charge_in_r²SCAN_e": 3.04, "against": "the line of Si_Al(+1) in the same crystal", "shift_eV": {"r²SCAN": -0.83, "HSE06": -0.84, "PBEsol": -0.79}, "agreement_between_methods": "The three methods agree on the sign. They span 0.05 eV, or 6% of their mean size.", "parts_in_r²SCAN_eV": {"initial_state": -0.81, "screening": -0.02}, "alignment_and_images_included_in_r²SCAN_eV": -0.4, "reference_sites_in_r²SCAN": [{"neighbours": "4 N at 1.78 Å", "Bader_charge_e": 3.05}]}, {"line": "N 1s", "atom": "N9", "which": "the N whose bonds the defect changes most, or one of several such, which is on or near a site of its own, 2.0 Å from the nearest part of the defect", "neighbours_in_r²SCAN": "3 Al at 1.87 to 1.88 Å and 1 Ge at 2.02 Å", "Bader_charge_in_r²SCAN_e": -2.2, "against": "the line of N in the perfect crystal", "shift_eV": {"r²SCAN": -0.15, "HSE06": -0.14, "PBEsol": -0.14}, "agreement_between_methods": "The three methods agree on the sign. They span 0.01 eV, or 7% of their mean size.", "parts_in_r²SCAN_eV": {"initial_state": 0.23, "screening": -0.38}, "alignment_and_images_included_in_r²SCAN_eV": 0.03, "reference_sites_in_r²SCAN": [{"neighbours": "4 Al at 1.89 to 1.90 Å", "Bader_charge_e": -2.41}]}], "structure_in_r²SCAN": {"shape": "One Ge lies on a 4-fold site of Al, with 3 N at 2.00 to 2.02 Å. One Si lies on a 4-fold site of Al, with 4 N at 1.70 to 1.80 Å. Those two atoms are 3.25 Å apart. Of the host's other atoms, these have drawn together: Al–N from 3.08 to 2.03 Å.", "largest_force_eV_per_Å": 0.02, "triplet_above_the_closed_shell_at_this_structure_and_k_point_eV": 2.4, "nearest_and_most_shifted_atoms": {"columns": "atom, x, y and z (Å from the defect's middle), Bader charge (e), and initial-state shift (eV; Al 2p, Ge 2p, N 1s and Si 2p) from its own site in the perfect crystal, or for one of the defect's own atoms from its reference", "rows": ["Ge1 0.007 -0.962 -1.310 +1.00 -2.03", "Si2 -0.007 0.962 1.311 +3.04 -0.81", "N3 -0.010 -0.738 1.396 -2.38 -0.69", "N4 -0.005 1.119 3.077 -2.39 +0.13", "N5 -1.447 1.753 0.589 -2.40 +0.90", "N6 1.435 1.750 0.586 -2.40 +0.90", "N7 1.626 -1.821 -2.107 -2.20 -0.02", "N8 -1.623 -1.814 -2.094 -2.20 +0.02", "N9 -0.005 0.919 -2.049 -2.20 +0.23", "Al10 -0.006 -0.861 3.425 +2.43 +0.08", "Al11 -1.597 1.876 3.664 +2.42 -0.03", "Al12 1.587 1.876 3.662 +2.42 -0.03", "Al13 1.550 -3.557 -1.385 +2.41 +0.01", "Al14 -1.553 -3.555 -1.380 +2.41 +0.01", "Al15 1.549 -1.754 1.219 +2.42 +0.03", "Al16 1.535 3.617 1.126 +2.41 +0.31", "Al17 -1.548 3.619 1.134 +2.41 +0.32", "Al18 -3.098 0.893 1.138 +2.41 +0.33", "Al19 3.088 0.893 1.135 +2.41 +0.32", "N20 1.634 -1.823 3.120 -2.40 -0.47", "N21 -1.646 -1.824 3.126 -2.40 -0.47"]}, "references": {"Ge_Al(+1)": "One Ge lies on a 4-fold site of Al, with 4 N at 1.87 to 1.88 Å.", "Si_Al(+1)": "One Si lies on a 4-fold site of Al, with 4 N at 1.78 Å."}, "primitive_cell_Å": ["3.1071 0.0000 0.0000", "-1.5536 2.6908 0.0000", "0.0000 0.0000 4.9789"], "supercell_matrix": [[-4, 0, 0], [1, -2, 2], [2, 5, 0]], "nearest_image_Å": 12.4}, "run_times": ["r²SCAN relaxation in VASP, with core levels and a triplet's single point, 3 runs (160 atoms): 284 to 438 s each on 16 vCPUs (AMD EPYC).", "r²SCAN relaxation of the perfect cell in VASP, with core levels (160 atoms): 212 s on 16 vCPUs (AMD EPYC).", "r²SCAN single point in VASP, and its Bader charges in critic2, 4 runs (160 atoms): 374 to 570 s each on 16 vCPUs (AMD EPYC, Intel Xeon).", "r²SCAN single points without a core hole and with each, in VASP, from a semilocal warm-up, 4 runs (160 atoms): 265 to 929 s each on 16 vCPUs (AMD EPYC, Intel Xeon).", "HSE06 single point without a core hole, in VASP, from a semilocal warm-up, 4 runs (160 atoms): 705 to 895 s each on 16 vCPUs (AMD EPYC).", "HSE06 single point with a core hole, in VASP, from a semilocal warm-up, 6 runs (160 atoms): 332 to 789 s each on 16 vCPUs (AMD EPYC, Intel Xeon).", "PBEsol single points without a core hole and with each, in VASP, from a semilocal warm-up, 4 runs (160 atoms): 110 to 254 s each on 16 vCPUs (AMD EPYC, Intel Xeon).", "PBEsol single point without a core hole, in VASP, from a semilocal warm-up (160 atoms): 184 s on 16 vCPUs (AMD EPYC)."]}